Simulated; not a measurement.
{"series": "Hf0.75Zr0.25O2 with 2n Al on cation sites and n anion vacancies, in a cell of 32 formula units, stress-free", "what_changes": "the number n", "about": "These values are gathered from the members' own records, and the series may have further members that aren't given here. A pair of members is compared in the methods that have both. The methods disagree on it if two put it in opposite orders, each by more than any stated margin, and it's otherwise too close to tell if one is within that margin. Signs are counted likewise. A percentage is null where the mean size is within the margin. Agreement between methods doesn't show that they're right.", "quantities": [{"quantity": "the monoclinic (P2₁/c) phase's energy over the polar phase's, in meV per formula unit", "methods_and_checks": ["DFT, from structures that the learned potential PET-MAD proposed. Each semilocal functional has its own relaxations, and any other method is a single point on those of r²SCAN+rVV10. The nearest checks against measurements follow, for r²SCAN+rVV10. The tetragonal phase's energy over the monoclinic's at 0 K, against the heats of that change in hot HfO2 and ZrO2: 28% too high on 2 values (mark 30%); the change is 98% off. This missed our marks. Whether the dopants with which one lab found a high remanent polarisation (Y, La, Sr, Ba, Nd, Sm and Er) favour polar over monoclinic HfO2, at 6.25%, more than those with a low one (Al, Ga, In, Mg, Co and Ni): 42 of 42 pairs go the right way. This met our marks. The order within either group wasn't tested. Which way HfO2's phases move with more Y, Sr, Ba, Mg or Ce, against experiment: 5 of 6 go the right way. This met our marks. The wrong one is Mg's."], "members": [{"member": "n = 0 (Hf24Zr8O64)", "r²SCAN+rVV10": -41.5, "r²SCAN": -58.7, "PBEsol": -58.6, "LDA": -46.8, "HSE06": -67.5}, {"member": "n = 1 (Hf23Zr7Al2O63)", "r²SCAN+rVV10": -38.8, "r²SCAN": -55.4, "PBEsol": -54.7, "LDA": -42.7, "HSE06": -65.9}, {"member": "n = 2 (Hf21Zr7Al4O62)", "r²SCAN": -61.3, "PBEsol": -61.4, "LDA": -51.3, "HSE06": -72.7}]}, {"quantity": "the tetragonal (P4₂/nmc) phase's energy over the polar phase's, in meV per formula unit", "methods_and_checks": ["DFT, from structures that the learned potential PET-MAD proposed. Each semilocal functional has its own relaxations, and any other method is a single point on those of r²SCAN+rVV10. The nearest checks against measurements follow, for r²SCAN+rVV10. The tetragonal phase's energy over the monoclinic's at 0 K, against the heats of that change in hot HfO2 and ZrO2: 28% too high on 2 values (mark 30%); the change is 98% off. This missed our marks. Whether the dopants with which one lab found a high remanent polarisation (Y, La, Sr, Ba, Nd, Sm and Er) favour polar over monoclinic HfO2, at 6.25%, more than those with a low one (Al, Ga, In, Mg, Co and Ni): 42 of 42 pairs go the right way. This met our marks. The order within either group wasn't tested. Which way HfO2's phases move with more Y, Sr, Ba, Mg or Ce, against experiment: 5 of 6 go the right way. This met our marks. The wrong one is Mg's."], "members": [{"member": "n = 0 (Hf24Zr8O64)", "r²SCAN+rVV10": 67.5, "r²SCAN": 69.4, "PBEsol": 62.8, "LDA": 53.7, "HSE06": 65.6}, {"member": "n = 1 (Hf23Zr7Al2O63)", "note": "Its own record lists a doubt. The cell that is listed as tetragonal is so only on average. It has distorted with the cell's own period, and only 69% of the Hf and Zr that could have eight bonds keep them. An undistorted tetragonal phase would lie higher.", "r²SCAN+rVV10": 23.3, "r²SCAN": 23.7, "PBEsol": 23.8, "LDA": 18.4, "HSE06": 21.0}, {"member": "n = 2 (Hf21Zr7Al4O62)", "note": "Its own record lists a doubt. The cell that is listed as tetragonal is so only on average. It has distorted with the cell's own period, and only 52% of the Hf and Zr that could have eight bonds keep them. An undistorted tetragonal phase would lie higher.", "r²SCAN": -39.6, "PBEsol": -41.1, "LDA": -48.8, "HSE06": -41.3}]}, {"quantity": "the polar phase's gap, in eV", "methods_and_checks": ["DFT, from structures that the learned potential PET-MAD proposed. Each semilocal functional has its own relaxations, and any other method is a single point on those of r²SCAN+rVV10. The gap counts a defect's level. The nearest checks against measurements follow. The HSE06 gap, against a film of Hf0.5Zr0.5O2: 6% too high on 1 value (mark 10%). This met our marks."], "members": [{"member": "n = 0 (Hf24Zr8O64)", "r²SCAN+rVV10": 4.68, "r²SCAN": 4.67, "PBEsol": 4.12, "LDA": 4.14, "HSE06": 5.82}, {"member": "n = 1 (Hf23Zr7Al2O63)", "r²SCAN+rVV10": 4.13, "r²SCAN": 4.16, "PBEsol": 3.67, "LDA": 3.66, "HSE06": 5.25}, {"member": "n = 2 (Hf21Zr7Al4O62)", "r²SCAN+rVV10": 4.32, "r²SCAN": 4.38, "PBEsol": 3.83, "LDA": 3.79, "HSE06": 5.46}], "agreement": {"margin": 0.03, "all methods": {"on_each_member's_sign": {"agree": 3, "disagree": 0}, "on_each_pair's_order": {"agree": 3, "disagree": 0}}, "r²SCAN against r²SCAN+rVV10": {"on_each_member's_sign": {"agree": 3, "disagree": 0}, "on_each_pair's_order": {"agree": 3, "disagree": 0}, "mean_difference": 0.0267, "mean_absolute_difference_as_percent_of_the_mean_size": 0.8, "mean_absolute_difference_in_changes_between_members_as_percent_of_their_mean_size": 12.7}, "PBEsol against r²SCAN+rVV10": {"on_each_member's_sign": {"agree": 3, "disagree": 0}, "on_each_pair's_order": {"agree": 3, "disagree": 0}, "mean_difference": -0.503, "mean_absolute_difference_as_percent_of_the_mean_size": 11.5, "mean_absolute_difference_in_changes_between_members_as_percent_of_their_mean_size": 18.2}, "LDA against r²SCAN+rVV10": {"on_each_member's_sign": {"agree": 3, "disagree": 0}, "on_each_pair's_order": {"agree": 3, "disagree": 0}, "mean_difference": -0.513, "mean_absolute_difference_as_percent_of_the_mean_size": 11.7, "mean_absolute_difference_in_changes_between_members_as_percent_of_their_mean_size": 12.7}, "HSE06 against r²SCAN+rVV10": {"on_each_member's_sign": {"agree": 3, "disagree": 0}, "on_each_pair's_order": {"agree": 3, "disagree": 0}, "mean_difference": 1.13, "mean_absolute_difference_as_percent_of_the_mean_size": 25.9, "mean_absolute_difference_in_changes_between_members_as_percent_of_their_mean_size": 3.6}}}, {"quantity": "the barrier to uniform reversal by the tetragonal structure, in meV per formula unit", "methods_and_checks": ["DFT, from structures that the learned potential PET-MAD proposed. Each semilocal functional has its own relaxations, and any other method is a single point on those of r²SCAN+rVV10. A barrier is its top over the starting state, so it leaves out the larger climb from any lower structure on the way. Barriers have no measured values. The nearest checks against measurements follow, for r²SCAN+rVV10. The steepest slope of a uniform reversal's energy against its polarisation, on the route where it's least, against the coercive fields along c of (111) HfO2 films with Ce, Y or Zr: 7.7 times as large on 5 values (mark 50%). This missed our marks. Films switch by nuclei and moving walls."], "members": [{"member": "n = 0 (Hf24Zr8O64)", "r²SCAN+rVV10": 73.4, "r²SCAN": 72.5, "PBEsol": 69.1, "LDA": 67.3, "HSE06": 69.7}, {"member": "n = 1 (Hf23Zr7Al2O63)", "r²SCAN+rVV10": 54.7, "r²SCAN": 51.2, "PBEsol": 51.3, "LDA": 54.7, "HSE06": 49.7}, {"member": "n = 2 (Hf21Zr7Al4O62)", "note": "No value, as the reversed state relaxed to a structure nearer to the tetragonal phase."}], "agreement": {"margin": 2.0, "all methods": {"on_each_member's_sign": {"agree": 2, "disagree": 0}, "on_each_pair's_order": {"agree": 1, "disagree": 0}}, "r²SCAN against r²SCAN+rVV10": {"on_each_member's_sign": {"agree": 2, "disagree": 0}, "on_each_pair's_order": {"agree": 1, "disagree": 0}, "mean_difference": -2.2, "mean_absolute_difference_as_percent_of_the_mean_size": 3.4, "mean_absolute_difference_in_changes_between_members_as_percent_of_their_mean_size": 13.9}, "PBEsol against r²SCAN+rVV10": {"on_each_member's_sign": {"agree": 2, "disagree": 0}, "on_each_pair's_order": {"agree": 1, "disagree": 0}, "mean_difference": -3.85, "mean_absolute_difference_as_percent_of_the_mean_size": 6.0, "mean_absolute_difference_in_changes_between_members_as_percent_of_their_mean_size": 4.8}, "LDA against r²SCAN+rVV10": {"on_each_member's_sign": {"agree": 2, "disagree": 0}, "on_each_pair's_order": {"agree": 1, "disagree": 0}, "mean_difference": -3.05, "mean_absolute_difference_as_percent_of_the_mean_size": 4.8, "mean_absolute_difference_in_changes_between_members_as_percent_of_their_mean_size": 32.6}, "HSE06 against r²SCAN+rVV10": {"on_each_member's_sign": {"agree": 2, "disagree": 0}, "on_each_pair's_order": {"agree": 1, "disagree": 0}, "mean_difference": -4.35, "mean_absolute_difference_as_percent_of_the_mean_size": 6.8, "mean_absolute_difference_in_changes_between_members_as_percent_of_their_mean_size": 7.0}}}, {"quantity": "the barrier to uniform reversal across the cation planes, in meV per formula unit", "methods_and_checks": ["DFT, from structures that the learned potential PET-MAD proposed. Each semilocal functional has its own relaxations, and any other method is a single point on those of r²SCAN+rVV10. A barrier is its top over the starting state, so it leaves out the larger climb from any lower structure on the way. Barriers have no measured values. The nearest checks against measurements follow, for r²SCAN+rVV10. The steepest slope of a uniform reversal's energy against its polarisation, on the route where it's least, against the coercive fields along c of (111) HfO2 films with Ce, Y or Zr: 7.7 times as large on 5 values (mark 50%). This missed our marks. Films switch by nuclei and moving walls."], "members": [{"member": "n = 0 (Hf24Zr8O64)", "r²SCAN+rVV10": 157.8, "r²SCAN": 171.6, "PBEsol": 161.3, "LDA": 157.1, "HSE06": 190.7}, {"member": "n = 1 (Hf23Zr7Al2O63)", "r²SCAN+rVV10": 147.5, "r²SCAN": 161.4, "PBEsol": 146.7, "LDA": 141.4, "HSE06": 177.2}, {"member": "n = 2 (Hf21Zr7Al4O62)", "note": "No value, as the reversed state distorted past our own limits for counting it as that phase, or changed its variant."}], "agreement": {"margin": 2.0, "all methods": {"on_each_member's_sign": {"agree": 2, "disagree": 0}, "on_each_pair's_order": {"agree": 1, "disagree": 0}}, "r²SCAN against r²SCAN+rVV10": {"on_each_member's_sign": {"agree": 2, "disagree": 0}, "on_each_pair's_order": {"agree": 1, "disagree": 0}, "mean_difference": 13.8, "mean_absolute_difference_as_percent_of_the_mean_size": 9.1, "mean_absolute_difference_in_changes_between_members_as_percent_of_their_mean_size": 1.0}, "PBEsol against r²SCAN+rVV10": {"on_each_member's_sign": {"agree": 2, "disagree": 0}, "on_each_pair's_order": {"agree": 1, "disagree": 0}, "mean_difference": 1.35, "mean_absolute_difference_as_percent_of_the_mean_size": 1.4, "mean_absolute_difference_in_changes_between_members_as_percent_of_their_mean_size": 41.7}, "LDA against r²SCAN+rVV10": {"on_each_member's_sign": {"agree": 2, "disagree": 0}, "on_each_pair's_order": {"agree": 1, "disagree": 0}, "mean_difference": -3.4, "mean_absolute_difference_as_percent_of_the_mean_size": 2.2, "mean_absolute_difference_in_changes_between_members_as_percent_of_their_mean_size": 52.4}, "HSE06 against r²SCAN+rVV10": {"on_each_member's_sign": {"agree": 2, "disagree": 0}, "on_each_pair's_order": {"agree": 1, "disagree": 0}, "mean_difference": 31.3, "mean_absolute_difference_as_percent_of_the_mean_size": 20.5, "mean_absolute_difference_in_changes_between_members_as_percent_of_their_mean_size": 31.1}}}, {"quantity": "the barrier on the lowest free path found, in meV per formula unit", "methods_and_checks": ["DFT, from structures that the learned potential PET-MAD proposed. Each semilocal functional has its own relaxations, and any other method is a single point on those of r²SCAN+rVV10. A barrier is its top over the starting state, so it leaves out the larger climb from any lower structure on the way. On a free path the rows of atoms needn't reverse in step, so its barrier depends on the cell's size. The main method is r²SCAN+rVV10. The other methods have only the saddle that is highest in the main one. Barriers have no measured values. The nearest checks against measurements follow, for r²SCAN+rVV10. The steepest slope of a uniform reversal's energy against its polarisation, on the route where it's least, against the coercive fields along c of (111) HfO2 films with Ce, Y or Zr: 7.7 times as large on 5 values (mark 50%). This missed our marks. Films switch by nuclei and moving walls."], "members": [{"member": "n = 0 (Hf24Zr8O64)", "r²SCAN+rVV10": 58.7, "r²SCAN": 63.3, "PBEsol": 58.1, "LDA": 57.7}, {"member": "n = 1 (Hf23Zr7Al2O63)", "r²SCAN+rVV10": 31.0, "r²SCAN": 29.6, "PBEsol": 31.3, "LDA": 31.8, "HSE06": 29.0}, {"member": "n = 2 (Hf21Zr7Al4O62)", "note": "No value, for a reason that its own record gives."}]}, {"quantity": "the polarisation that reverses by the tetragonal structure, in μC/cm²", "methods_and_checks": ["DFT, from structures that the learned potential PET-MAD proposed. Each semilocal functional has its own relaxations, and any other method is a single point on those of r²SCAN+rVV10. The nearest checks against measurements follow, for r²SCAN+rVV10. The polarisation by the tetragonal route, against spontaneous ones inferred from Y-doped HfO2 films: 12% off on 3 values (mark 20%). This met our marks. That polarisation, against √3 times the remanent one of (111) HfO2 films with Ce, Y or Zr: 2.1 times as large on 5 values (mark 20%); the changes are 46% off; 2 of 2 go the right way. This missed our marks. A remanent value counts only the part of a film that is polar and switches."], "members": [{"member": "n = 0 (Hf24Zr8O64)", "r²SCAN+rVV10": 53.8, "r²SCAN": 52.1, "PBEsol": 54.4, "LDA": 56.7}, {"member": "n = 1 (Hf23Zr7Al2O63)", "r²SCAN+rVV10": 43.9, "r²SCAN": 41.4, "PBEsol": 45.0, "LDA": 47.9}, {"member": "n = 2 (Hf21Zr7Al4O62)", "note": "No value, as the reversed state relaxed to a structure nearer to the tetragonal phase."}], "agreement": {"margin": 0.3, "all methods": {"on_each_member's_sign": {"agree": 2, "disagree": 0}, "on_each_pair's_order": {"agree": 1, "disagree": 0}}, "r²SCAN against r²SCAN+rVV10": {"on_each_member's_sign": {"agree": 2, "disagree": 0}, "on_each_pair's_order": {"agree": 1, "disagree": 0}, "mean_difference": -2.1, "mean_absolute_difference_as_percent_of_the_mean_size": 4.3, "mean_absolute_difference_in_changes_between_members_as_percent_of_their_mean_size": 8.1}, "PBEsol against r²SCAN+rVV10": {"on_each_member's_sign": {"agree": 2, "disagree": 0}, "on_each_pair's_order": {"agree": 1, "disagree": 0}, "mean_difference": 0.85, "mean_absolute_difference_as_percent_of_the_mean_size": 1.7, "mean_absolute_difference_in_changes_between_members_as_percent_of_their_mean_size": 5.1}, "LDA against r²SCAN+rVV10": {"on_each_member's_sign": {"agree": 2, "disagree": 0}, "on_each_pair's_order": {"agree": 1, "disagree": 0}, "mean_difference": 3.45, "mean_absolute_difference_as_percent_of_the_mean_size": 7.1, "mean_absolute_difference_in_changes_between_members_as_percent_of_their_mean_size": 11.1}}}, {"quantity": "the polarisation that reverses across the cation planes, in μC/cm²", "methods_and_checks": ["DFT, from structures that the learned potential PET-MAD proposed. Each semilocal functional has its own relaxations, and any other method is a single point on those of r²SCAN+rVV10. The nearest checks against measurements follow, for r²SCAN+rVV10. The polarisation by the tetragonal route, against spontaneous ones inferred from Y-doped HfO2 films: 12% off on 3 values (mark 20%). This met our marks. That polarisation, against √3 times the remanent one of (111) HfO2 films with Ce, Y or Zr: 2.1 times as large on 5 values (mark 20%); the changes are 46% off; 2 of 2 go the right way. This missed our marks. A remanent value counts only the part of a film that is polar and switches."], "members": [{"member": "n = 0 (Hf24Zr8O64)", "r²SCAN+rVV10": 67.8, "r²SCAN": 68.9, "PBEsol": 67.3, "LDA": 67.1}, {"member": "n = 1 (Hf23Zr7Al2O63)", "r²SCAN+rVV10": 72.4, "r²SCAN": 74.0, "PBEsol": 71.4, "LDA": 70.9}, {"member": "n = 2 (Hf21Zr7Al4O62)", "note": "No value, as the reversed state distorted past our own limits for counting it as that phase, or changed its variant."}], "agreement": {"margin": 0.3, "all methods": {"on_each_member's_sign": {"agree": 2, "disagree": 0}, "on_each_pair's_order": {"agree": 1, "disagree": 0}}, "r²SCAN against r²SCAN+rVV10": {"on_each_member's_sign": {"agree": 2, "disagree": 0}, "on_each_pair's_order": {"agree": 1, "disagree": 0}, "mean_difference": 1.35, "mean_absolute_difference_as_percent_of_the_mean_size": 1.9, "mean_absolute_difference_in_changes_between_members_as_percent_of_their_mean_size": 10.9}, "PBEsol against r²SCAN+rVV10": {"on_each_member's_sign": {"agree": 2, "disagree": 0}, "on_each_pair's_order": {"agree": 1, "disagree": 0}, "mean_difference": -0.75, "mean_absolute_difference_as_percent_of_the_mean_size": 1.1, "mean_absolute_difference_in_changes_between_members_as_percent_of_their_mean_size": 10.9}, "LDA against r²SCAN+rVV10": {"on_each_member's_sign": {"agree": 2, "disagree": 0}, "on_each_pair's_order": {"agree": 1, "disagree": 0}, "mean_difference": -1.1, "mean_absolute_difference_as_percent_of_the_mean_size": 1.6, "mean_absolute_difference_in_changes_between_members_as_percent_of_their_mean_size": 17.4}}}]}